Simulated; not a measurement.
{"film": "amorphous In–Al–Zn oxide (In:Al:Zn = 3:1:2)", "defect": "one added H", "series": "Added H atoms in amorphous In–Al–Zn oxide (In:Al:Zn = 3:1:2), from site to site", "method": "Plane-wave PAW DFT in our DFT code, at the one k-point (¼, ¼, ¼) and at the film's own fixed lattice. r²SCAN found the structures, with the middle of a smooth cutoff at 330 eV in the searches and then at 540 eV. HSE06, DD-PBE0 and HISS are single points at those structures, at 510 eV. DD-PBE0 has 1/ε∞ = 0.274 of exact exchange, by the film's calculated ε∞, and HISS is a double range-separated hybrid. An even number of electrons was relaxed without spin, and then tested for a lower magnetic state in r²SCAN, but in the hybrids only at saddles with a narrow gap. \"HSE06, relaxed\" is no single point, but has each structure converged again in HSE06. At each charge DFT relaxed starting structures about the site, and for a full shell that stayed there a learned potential proposed more. The lowest form at the site was taken, which needn't be the lowest in the cell. Where hops were searched, it then settled, step by step, into any lower minimum that it reaches with its electrons kept, either over less than 0.2 eV or, if that minimum is no hop away, by a way no higher than its lowest hop. Values are for the settled form unless they say otherwise. H was searched throughout one sphere, of radius 3.5 Å about an O, so its forms lie at different places. At +1 it's a hydroxyl. At −1 it was searched as H⁻ on metal, and separately as a hydroxyl beside two electrons that metals trap within 4.2 Å of the H, and a level takes the lower of those in each method unless it says otherwise. That second search mostly began by drawing two metals together as the O between them made way, or by making room for a lone pair on any Sn, Sb or Ge. It had no learned potential, hops or settling, so how fast its form arises is unknown, and charge 0 wasn't started from it. A hop moves an O or H by over 1.5 Å to another site, or changes what an H is bonded to. It keeps any trapped electrons at every minimum and saddle on its way, and in r²SCAN has a barrier back of at least 0.15 eV. Its barrier is r²SCAN's highest saddle over the start, with no zero-point energy or correction for images. Where it has several, those within 0.1 eV of that one were tested too, and some lower ones, as where its prefactor is large. Its rate adds the waiting time over any of them that lengthens the wait by a quarter or more in some method. An untested one may still be the slowest. A rate is along that one way, and counts no time in any minimum but the start. A hop's end may fall further. A single hop may be undone, so these aren't the activation energies of diffusion. Climbing-image nudged elastic bands (NEBs) ran towards the likeliest neighbouring minima. A saddle was sought at each hump, and any that converged was relaxed down both sides, until saddles, or NEBs with no hump, joined the two ends, or a few rounds had run. The lowest hops found are given, with each sort of end in turn. Rates are from harmonic transition-state theory with quantum modes and no thermal expansion, times Skodje and Truhlar's tunnelling factor for a parabolic barrier. A prefactor is one saddle's rate divided by exp(−barrier/kT), so it includes the zero-point energy, which the barrier leaves out. Every method's rate has r²SCAN's prefactor, in which any other mode within 15 cm⁻¹ of zero counts as 15. The modes are the whole cell's, at the lower cutoff. Structures and charges are r²SCAN's. A metal counts as bonded to O and to H within 2.65 and 2.45 Å for In, 2.35 and 2.2 Å for Al and 2.5 and 2.25 Å for Zn. A bond to O is broken or made if it passes that by 0.15 Å on both sides. Coordinates are in Å from the O, the vacant site, the H or the middle of two H.", "film's_making": "The film is modelled by 6 cubic and periodic cells of 154 atoms, with no surface and no hydrogen of their own. They're fully oxidised (In at +3, Al at +3, Zn at +2), so no cation dopes them, and they have no carriers. A learned potential cooled each from a melt, at 30 K/ps from 1,900 to 700 K, at no pressure. Its cations began mixed at random, and cells so small can't show whether they would separate. r²SCAN relaxed the cells to zero pressure, though a cube keeps a shear stress, mostly of 1 to 2 GPa, and aged them: it put a vacancy (neutral, and +2) or a proton at each O, or a hydride beside each metal atom, relaxed, undid that and relaxed again, and kept forms that were over 0.04 eV lower with no O–O or metal–metal bond. A wider search can still find lower ones. A sputtered or ALD film isn't made so, and its structure may differ.", "known_errors": "A random sample of defects was repeated, across some tens of amorphous oxides of In or Sn with various other cations. At the same structures, 55 r²SCAN barriers differed in VASP by 0.04 eV (root mean square; 5% of their mean). Against the RPA at the same structures, 227 barriers differed by 14% of their mean in r²SCAN, 8% in HSE06, 7% in DD-PBE0 and 18% in HISS (root mean squares). On average r²SCAN's were 7% lower, and HISS's 7% higher. The following tests are of the same methods in amorphous In–Ga–Zn oxides, and not in this film. At 34 sites r²SCAN's search was repeated with twice the effort and another seed. Of their 50 lowest barriers, 37 stayed within 0.05 eV. The rest moved by a median of 24%, and three several-fold, mostly as the defect began in another form. At the full cutoff and with opposite finite differences, 12 hops' r²SCAN prefactors moved by 0.08 of a decade (root mean square; 20%), but the harmonic approximation itself wasn't tested. Converged again in cells eight times as large, in r²SCAN at the lower cutoff, 61 barriers moved by 0.10 eV (root mean square; 12% of their mean), and most where the defect rearranges the film widely. Nine more had saddles whose filled level lay over r²SCAN's conduction edge or within 0.3 eV of it, and at least four of those ionised. Even with their electrons kept at the defect, the nine fell by 25% on average (17% in HSE06 at those structures), and two by over 75%. ", "lab_check": "Nothing that this method gives for defects in this film has been checked against measurements. Against six measured amorphous oxides with Sn or Mg, HSE06's gaps were on average 31% too narrow, and HISS's and DD-PBE0's 12 and 15% off (root mean squares). What follows is of the same method in oxides of In, Ga and Zn alone. We found no measurement of single hops in a film, or of H⁻'s, so only H⁺'s long-range diffusion was tested. For H⁺ in crystalline In₂O₃, HSE06's diffusivity at 450 °C was 6 times the measured one, within our bar of 30 times, but its activation energy was 44% (0.21 eV) too high, which misses our bar of 25%. In amorphous InGaZnO₄, HSE06's diffusivity (a geometric mean of eight cells) was off from four measured ones by a factor of 12 (from the logarithms' root mean square), within the bar of 30, being about 12 times too low at 100 °C and 19 times too high at 400. Its activation energy was 54% (0.44 eV) over the slope through those four, which misses the bar of 25%, and the other methods' were 46 to 68% over. The search was widened after the first comparison, in which HSE06 had a factor of 14 and 61%. The four are from one study, by way of a later paper's figure, of films rich in H whose ratio we took to be 1:1:1, and don't lie on one line: deuterium's slope up to 200 °C is 0.89 eV, and H's from 300 °C is 1.29. In crystalline ZnO, where we set no bar as measured slopes disagree, HSE06's diffusivity at 300 °C was about 85 times two measured ones, which traps may lower. Models of films' anneals and transistors' drift that were built on like calculations have missed their tests against measurements.", "cell": {"atoms": "In33 Al11 Zn22 O88", "side_Å": 12.48, "film's_density_g/cm³": 5.88}, "site": "cell 1, site 115, an O that was chosen at random, apart from its cell's others", "charges": [{"charge": "+1", "start": {"hydrogen_is": "a hydroxyl", "hydrogen": [{"nearest_O_Å": 0.978, "next_O_Å": 2.04, "between_those_O_Å": 3.0, "nearest_O's_metals": "Zn at 2.00 Å (4 O), In at 2.27 Å (6 O), In at 2.37 Å (6 O)", "Bader_charge_e": 0.59}]}, "search": "28 relaxations at neighbouring places, 43 NEBs and 57 saddles", "hops": [{"hop": "the proton moves to another O", "saddles_on_the_way": 1, "H_moves_Å": [1.15], "film's_change": {"furthest_move": "Zn by 0.59 Å", "move_over_0.5_Å": "1 Zn", "bonds_broken": "1 Zn–O", "bonds_made": "1 Zn–O"}, "saddle": {"its_unstable_mode_moves_most": "H", "hydrogen": [{"nearest_O_Å": 1.244, "next_O_Å": 1.25, "between_those_O_Å": 2.49, "nearest_O's_metals": "Zn at 2.05 Å (5 O), In at 2.11 Å (5 O), In at 2.51 Å (5 O)", "Bader_charge_e": 0.6}], "atoms_within_3.5_Å_of_the_moving_H_xyz": "H 0.00 0.00 0.00; O -0.54 -0.58 -0.96; O 0.45 0.60 1.00; Zn 2.23 0.96 0.27; In -2.49 0.02 -0.42; Zn -0.65 -2.51 -0.28; O -0.47 -1.86 1.79; In -0.19 2.72 0.78; O -1.92 2.10 -0.50; O 1.40 2.56 -0.69; Zn 2.01 -1.55 -1.61; In 1.02 -0.75 2.81; O 3.19 -0.53 -0.46; O 1.11 -3.05 -0.93; O -3.07 -0.86 1.40", "imaginary_wavenumber_cm⁻¹": 1076}, "end": {"hydrogen_is": "a hydroxyl", "hydrogen": [{"nearest_O_Å": 0.981, "next_O_Å": 2.04, "between_those_O_Å": 2.95, "nearest_O's_metals": "Zn at 2.11 Å (5 O), In at 2.16 Å (5 O), In at 2.40 Å (5 O)", "Bader_charge_e": 0.59}]}, "end_over_the_start_eV": {"r²SCAN": 0.07, "HSE06": 0.04, "DD-PBE0": 0.03, "HISS": 0.01, "HSE06, relaxed": 0.03}, "barrier_eV": {"r²SCAN": 0.31, "HSE06": 0.33, "DD-PBE0": 0.35, "HISS": 0.43, "HSE06, relaxed": 0.32}, "barrier's_range_across_methods": {"eV": 0.12, "percent_of_their_mean": 35}, "zero-point_change_eV": -0.13, "rates": {"100 °C": {"prefactor_THz": 230.0, "log10_of_the_rate_per_second": {"r²SCAN": 10.2, "HSE06": 9.9, "DD-PBE0": 9.6, "HISS": 8.6, "HSE06, relaxed": 10.0}, "range_in_decades": 1.6, "H's_rate_over_D's": 5.1}, "250 °C": {"prefactor_THz": 57.0, "log10_of_the_rate_per_second": {"r²SCAN": 10.8, "HSE06": 10.6, "DD-PBE0": 10.4, "HISS": 9.6, "HSE06, relaxed": 10.6}, "range_in_decades": 1.2, "H's_rate_over_D's": 3.2}, "400 °C": {"prefactor_THz": 28.0, "log10_of_the_rate_per_second": {"r²SCAN": 11.2, "HSE06": 11.0, "DD-PBE0": 10.8, "HISS": 10.2, "HSE06, relaxed": 11.0}, "range_in_decades": 0.9, "H's_rate_over_D's": 2.5}}}, {"hop": "the proton moves to another O", "saddles_on_the_way": 2, "at_the_highest": "a rearrangement on the way", "H_moves_Å": [1.46], "film's_change": {"furthest_move": "O by 1.18 Å", "move_over_0.5_Å": "5 O and 2 Zn", "bonds_broken": "2 In–O, 1 Al–O and 2 Zn–O", "bonds_made": "2 In–O and 4 Zn–O"}, "saddle": {"its_unstable_mode_moves_most": "O", "hydrogen": [{"nearest_O_Å": 0.978, "next_O_Å": 1.92, "between_those_O_Å": 2.83, "nearest_O's_metals": "Al at 1.83 Å (4 O), In at 2.30 Å (7 O), In at 2.50 Å (6 O)", "Bader_charge_e": 0.61}], "moving_O's_metals": "Al at 1.87 Å (5 O), In at 2.02 Å (6 O), In at 2.33 Å (5 O), In at 2.53 Å (7 O)", "atoms_within_3.5_Å_of_the_moving_O_xyz": "O 0.00 0.00 0.00; Al -0.15 -0.89 1.63; In 1.57 0.90 -0.90; In -2.29 -0.05 -0.44; O -1.77 0.17 1.58; Zn -0.77 1.90 1.44; In 0.58 -2.16 -1.17; O 1.04 -2.24 0.95; O 0.36 -0.61 -2.59; O -1.69 -2.04 -0.55; O 0.78 0.25 2.64; O 0.51 2.41 -1.92; O 3.28 -0.45 0.31; O 2.67 2.03 0.46; O -2.43 0.82 -2.26", "imaginary_wavenumber_cm⁻¹": 93}, "end": {"hydrogen_is": "a hydroxyl", "hydrogen": [{"nearest_O_Å": 0.991, "next_O_Å": 1.75, "between_those_O_Å": 2.71, "nearest_O's_metals": "Al at 1.84 Å (4 O), In at 2.24 Å (6 O), In at 2.47 Å (6 O)", "Bader_charge_e": 0.62}]}, "end_over_the_start_eV": {"r²SCAN": 0.49, "HSE06": 0.45, "DD-PBE0": 0.43, "HISS": 0.37, "HSE06, relaxed": 0.45}, "barrier_eV": {"r²SCAN": 0.66, "HSE06": 0.64, "DD-PBE0": 0.63, "HISS": 0.59, "HSE06, relaxed": 0.64}, "barrier's_range_across_methods": {"eV": 0.08, "percent_of_their_mean": 12}, "zero-point_change_eV": 0.0, "rates": {"100 °C": {"prefactor_THz": 2.6, "log10_of_the_rate_per_second": {"r²SCAN": 3.4, "HSE06": 3.8, "DD-PBE0": 3.9, "HISS": 4.5, "HSE06, relaxed": 3.8}, "range_in_decades": 1.1, "H's_rate_over_D's": 1.1}, "250 °C": {"prefactor_THz": 2.8, "log10_of_the_rate_per_second": {"r²SCAN": 6.0, "HSE06": 6.3, "DD-PBE0": 6.4, "HISS": 6.8, "HSE06, relaxed": 6.3}, "range_in_decades": 0.8, "H's_rate_over_D's": 1.0}, "400 °C": {"prefactor_THz": 2.8, "log10_of_the_rate_per_second": {"r²SCAN": 7.5, "HSE06": 7.7, "DD-PBE0": 7.7, "HISS": 8.1, "HSE06, relaxed": 7.7}, "range_in_decades": 0.6, "H's_rate_over_D's": 1.0}}}, {"hop": "the proton moves to another O", "saddles_on_the_way": 1, "H_moves_Å": [2.32], "film's_change": {"furthest_move": "O by 1.20 Å", "move_over_0.5_Å": "6 O and 2 Zn", "bonds_broken": "2 In–O, 1 Al–O and 3 Zn–O", "bonds_made": "1 In–O and 5 Zn–O"}, "saddle": {"its_unstable_mode_moves_most": "H", "hydrogen": [{"nearest_O_Å": 1.224, "next_O_Å": 1.23, "between_those_O_Å": 2.43, "nearest_O's_metals": "Zn at 2.06 Å (4 O), In at 2.23 Å (6 O), In at 2.36 Å (6 O), In at 2.38 Å (6 O)", "Bader_charge_e": 0.6}], "atoms_within_3.5_Å_of_the_moving_H_xyz": "H 0.00 0.00 0.00; O 1.00 0.45 -0.54; O -0.79 -0.62 0.71; In 1.56 -1.53 0.32; Al -1.40 -1.98 -0.21; In -1.68 1.19 1.37; O 0.45 1.58 2.03; O 0.13 -2.45 -1.01; O -1.78 1.92 -0.54; In 0.04 2.30 -1.69; In 2.16 1.89 0.93; O 1.68 -1.00 2.42; Zn 2.48 0.38 -1.98; O -2.66 -1.47 -1.29; Al 0.50 0.16 3.35", "imaginary_wavenumber_cm⁻¹": 847}, "end": {"hydrogen_is": "a hydroxyl", "hydrogen": [{"nearest_O_Å": 0.998, "next_O_Å": 1.72, "between_those_O_Å": 2.69, "nearest_O's_metals": "Al at 1.78 Å (4 O), In at 2.26 Å (6 O)", "Bader_charge_e": 0.6}]}, "end_over_the_start_eV": {"r²SCAN": 0.75, "HSE06": 0.71, "DD-PBE0": 0.71, "HISS": 0.74, "HSE06, relaxed": 0.71}, "barrier_eV": {"r²SCAN": 0.9, "HSE06": 0.83, "DD-PBE0": 0.82, "HISS": 0.79, "HSE06, relaxed": 0.83}, "barrier's_range_across_methods": {"eV": 0.11, "percent_of_their_mean": 13}, "zero-point_change_eV": -0.08, "rates": {"100 °C": {"prefactor_THz": 13.0, "log10_of_the_rate_per_second": {"r²SCAN": 0.9, "HSE06": 1.9, "DD-PBE0": 2.0, "HISS": 2.4, "HSE06, relaxed": 1.9}, "range_in_decades": 1.5, "H's_rate_over_D's": 4.1}, "250 °C": {"prefactor_THz": 5.2, "log10_of_the_rate_per_second": {"r²SCAN": 4.0, "HSE06": 4.7, "DD-PBE0": 4.8, "HISS": 5.1, "HSE06, relaxed": 4.7}, "range_in_decades": 1.1, "H's_rate_over_D's": 2.8}, "400 °C": {"prefactor_THz": 3.1, "log10_of_the_rate_per_second": {"r²SCAN": 5.7, "HSE06": 6.3, "DD-PBE0": 6.3, "HISS": 6.6, "HSE06, relaxed": 6.2}, "range_in_decades": 0.8, "H's_rate_over_D's": 2.3}}}]}, {"charge": "−1", "start": {"hydrogen_is": "H on metal", "hydrogen": [{"nearest_O_Å": 2.276, "its_metals": "In at 1.73 Å (4 O), Zn at 1.94 Å (4 O)", "Bader_charge_e": -0.39}]}, "search": "22 relaxations at neighbouring places, 22 NEBs and 24 saddles", "ionising": "It can give electrons to the conduction band, as it becomes a hydroxyl. In r²SCAN the lowest such way found has its top 0.73 eV over the start. That is only an upper bound, and has no rate, since the band lies well over its true edge at this k-point.", "hops": [{"hop": "from H on metal to a hydroxyl", "saddles_on_the_way": 1, "H_moves_Å": [1.32], "film's_change": {"furthest_move": "Zn by 0.42 Å", "bonds_broken": "1 Zn–O", "bonds_made": "1 Zn–O"}, "saddle": {"its_unstable_mode_moves_most": "H", "hydrogen": [{"nearest_O_Å": 1.393, "next_O_Å": 2.55, "between_those_O_Å": 2.68, "nearest_O's_metals": "Al at 1.74 Å (4 O), Zn at 1.99 Å (4 O), Zn at 2.03 Å (4 O)", "its_metals": "In at 1.82 Å (4 O), Al at 2.04 Å (4 O)", "Bader_charge_e": 0.02}], "atoms_within_3.5_Å_of_the_moving_H_xyz": "H 0.00 0.00 0.00; O 1.10 0.25 0.82; In -1.42 0.14 -1.12; Al -0.18 0.82 1.86; Zn 1.79 -1.50 0.16; O 1.90 -0.61 -1.59; Zn 2.27 1.02 -0.65; O -1.18 -0.54 2.31; O -1.02 2.22 1.26; O -0.83 2.28 -1.61; O -0.59 -1.72 -2.31; Zn -2.29 -1.63 0.99; Zn 0.01 3.33 0.01; Zn 0.62 -0.34 -3.26; O -3.41 -0.32 -0.08; O 1.92 2.89 -0.30", "imaginary_wavenumber_cm⁻¹": 736}, "end": {"hydrogen_is": "a hydroxyl", "hydrogen": [{"nearest_O_Å": 0.998, "next_O_Å": 2.28, "between_those_O_Å": 2.62, "nearest_O's_metals": "Al at 1.78 Å (4 O), Zn at 2.14 Å (4 O), Zn at 2.15 Å (4 O)", "Bader_charge_e": 0.47}], "trapped_electrons": {"of_the_highest_filled_level": "In with 4 O has 18% (and gains 0.71 e)"}}, "end_over_the_start_eV": {"r²SCAN": 0.12, "HSE06": 0.16, "DD-PBE0": 0.23, "HISS": 0.46, "HSE06, relaxed": 0.13}, "barrier_eV": {"r²SCAN": 0.48, "HSE06": 0.52, "DD-PBE0": 0.56, "HISS": 0.68, "HSE06, relaxed": 0.52}, "barrier's_range_across_methods": {"eV": 0.2, "percent_of_their_mean": 36}, "zero-point_change_eV": -0.06, "rates": {"100 °C": {"prefactor_THz": 37.0, "log10_of_the_rate_per_second": {"HSE06": 6.5, "DD-PBE0": 6.0, "HISS": 4.4, "HSE06, relaxed": 6.5}, "range_in_decades": 2.1, "H's_rate_over_D's": 2.1}, "250 °C": {"prefactor_THz": 21.0, "log10_of_the_rate_per_second": {"HSE06": 8.3, "DD-PBE0": 8.0, "HISS": 6.8, "HSE06, relaxed": 8.3}, "range_in_decades": 1.5, "H's_rate_over_D's": 1.7}, "400 °C": {"prefactor_THz": 17.0, "log10_of_the_rate_per_second": {"HSE06": 9.3, "DD-PBE0": 9.1, "HISS": 8.1, "HSE06, relaxed": 9.3}, "range_in_decades": 1.2, "H's_rate_over_D's": 1.5}}, "notes": ["At the saddle, in r²SCAN, the highest filled level lies over the conduction edge or within 0.3 eV of it, so in a larger cell the band may take its electrons.", "At the end, in r²SCAN, HSE06, HISS and relaxed HSE06, the highest filled level lies over the conduction edge or within 0.3 eV of it, so in a larger cell the band may take its electrons."]}, {"hop": "H moves among the metals", "saddles_on_the_way": 1, "H_moves_Å": [2.48], "film's_change": {"furthest_move": "O by 2.04 Å", "move_over_0.5_Å": "4 O", "bonds_broken": "1 In–O, 1 Al–O and 2 Zn–O", "bonds_made": "2 In–O, 1 Al–O and 1 Zn–O"}, "saddle": {"its_unstable_mode_moves_most": "H", "hydrogen": [{"nearest_O_Å": 2.323, "its_metals": "Zn at 1.53 Å (3 O), Zn at 2.22 Å (4 O), In at 2.41 Å (5 O)", "Bader_charge_e": -0.35}], "atoms_within_3.5_Å_of_the_moving_H_xyz": "H 0.00 0.00 0.00; Zn -0.64 0.65 1.22; Zn -1.00 -1.88 -0.62; O 0.78 -2.19 -0.05; In 0.59 2.18 -0.83; O 1.37 0.47 -1.96; Zn 2.02 -1.28 -1.12; O -1.49 2.23 0.19; O 0.56 1.65 2.53; O -1.10 -1.35 -2.55; Zn 1.59 -2.16 1.65; O -0.81 2.08 -2.39; O 2.31 2.27 0.54; O -1.92 0.60 2.64; O -3.08 -1.38 -0.55", "imaginary_wavenumber_cm⁻¹": 140}, "end": {"hydrogen_is": "H on metal", "hydrogen": [{"nearest_O_Å": 2.623, "its_metals": "Zn at 1.59 Å (4 O), Zn at 1.70 Å (4 O)", "Bader_charge_e": -0.42}]}, "end_over_the_start_eV": {"r²SCAN": 0.28, "HSE06": 0.44, "DD-PBE0": 0.45, "HISS": 0.49, "HSE06, relaxed": 0.45}, "barrier_eV": {"r²SCAN": 0.58, "HSE06": 0.71, "DD-PBE0": 0.71, "HISS": 0.7, "HSE06, relaxed": 0.71}, "barrier's_range_across_methods": {"eV": 0.14, "percent_of_their_mean": 20}, "zero-point_change_eV": -0.03, "rates": {"100 °C": {"prefactor_THz": 77.0, "log10_of_the_rate_per_second": {"r²SCAN": 6.1, "HSE06": 4.4, "DD-PBE0": 4.3, "HISS": 4.5, "HSE06, relaxed": 4.2}, "range_in_decades": 1.8, "H's_rate_over_D's": 1.2}, "250 °C": {"prefactor_THz": 72.0, "log10_of_the_rate_per_second": {"r²SCAN": 8.3, "HSE06": 7.1, "DD-PBE0": 7.0, "HISS": 7.1, "HSE06, relaxed": 7.0}, "range_in_decades": 1.3, "H's_rate_over_D's": 1.2}, "400 °C": {"prefactor_THz": 71.0, "log10_of_the_rate_per_second": {"r²SCAN": 9.5, "HSE06": 8.6, "DD-PBE0": 8.5, "HISS": 8.6, "HSE06, relaxed": 8.5}, "range_in_decades": 1.0, "H's_rate_over_D's": 1.1}}}, {"hop": "H moves among the metals", "saddles_on_the_way": 1, "H_moves_Å": [4.03], "film's_change": {"furthest_move": "O by 1.02 Å", "move_over_0.5_Å": "2 O", "bonds_broken": "1 In–O and 1 Al–O", "bonds_made": "3 In–O and 1 Zn–O"}, "saddle": {"its_unstable_mode_moves_most": "H", "hydrogen": [{"nearest_O_Å": 2.243, "its_metals": "Zn at 1.72 Å (4 O), Zn at 1.96 Å (4 O)", "Bader_charge_e": -0.42}], "atoms_within_3.5_Å_of_the_moving_H_xyz": "H 0.00 0.00 0.00; Zn 1.66 0.24 -0.35; Zn -1.90 -0.05 0.49; O -1.33 -1.76 -0.38; O 0.75 2.19 -0.20; O -1.00 1.26 1.85; Zn 0.09 -1.67 -1.88; O 1.75 -1.85 0.06; In -1.01 1.87 -1.56; Zn -0.05 -2.49 0.93; Zn 0.08 -0.18 2.70; O -0.38 0.12 -2.68; Al -0.05 2.61 1.29; O 2.14 1.09 -2.12; O -2.91 1.40 -0.57; O 1.91 0.15 2.73; O -1.10 -1.76 2.61", "imaginary_wavenumber_cm⁻¹": 171}, "end": {"hydrogen_is": "H on metal", "hydrogen": [{"nearest_O_Å": 2.415, "its_metals": "Zn at 1.63 Å (3 O), Zn at 1.67 Å (4 O), In at 2.34 Å (5 O)", "Bader_charge_e": -0.42}]}, "end_over_the_start_eV": {"r²SCAN": 0.16, "HSE06": 0.22, "DD-PBE0": 0.23, "HISS": 0.25, "HSE06, relaxed": 0.22}, "barrier_eV": {"r²SCAN": 0.75, "HSE06": 0.87, "DD-PBE0": 0.89, "HISS": 1.04, "HSE06, relaxed": 0.87}, "barrier's_range_across_methods": {"eV": 0.29, "percent_of_their_mean": 33}, "zero-point_change_eV": -0.09, "rates": {"100 °C": {"prefactor_THz": 110.0, "log10_of_the_rate_per_second": {"r²SCAN": 3.9, "HSE06": 2.3, "DD-PBE0": 2.0, "HISS": 0.0, "HSE06, relaxed": 2.3}, "range_in_decades": 3.9, "H's_rate_over_D's": 1.5}, "250 °C": {"prefactor_THz": 71.0, "log10_of_the_rate_per_second": {"r²SCAN": 6.6, "HSE06": 5.5, "DD-PBE0": 5.3, "HISS": 3.9, "HSE06, relaxed": 5.5}, "range_in_decades": 2.8, "H's_rate_over_D's": 1.4}, "400 °C": {"prefactor_THz": 58.0, "log10_of_the_rate_per_second": {"r²SCAN": 8.2, "HSE06": 7.3, "DD-PBE0": 7.1, "HISS": 6.0, "HSE06, relaxed": 7.3}, "range_in_decades": 2.2, "H's_rate_over_D's": 1.3}}}]}], "note_on_the_runs": "A run of rough relaxations has up to four, with the time of all and the steps of the longest.", "run_times": ["rough r²SCAN relaxations of a search, in our DFT code, 16 runs (155 atoms): 162 to 816 s each on 4 vCPUs (AMD EPYC, AMD EPYC 9755, Intel Xeon).", "rough r²SCAN bands, with their saddles and descents, in our DFT code, 65 runs (155 atoms): 130 to 5,277 s each on 4 vCPUs (AMD EPYC, AMD EPYC 9755, Intel Xeon).", "r²SCAN saddle search and single point, in our DFT code, 7 runs (155 atoms): 164 to 574 s each on 8 vCPUs (AMD EPYC, Intel Xeon).", "single points in HSE06, DD-PBE0, HISS, with the search for lower states, in our DFT code, 12 runs (155 atoms): 36 to 105 s each on one H100.", "HSE06 saddle search and single point, in our DFT code, 6 runs (155 atoms): 28 to 47 s each on one H100.", "r²SCAN relaxation and single point, in our DFT code, 6 runs (155 atoms): 131 to 549 s each on 8 vCPUs (AMD EPYC, Intel Xeon).", "HSE06 relaxation and single point, in our DFT code, 6 runs (155 atoms): 22 to 32 s each on one H100.", "the whole cell's rough r²SCAN force constants, by finite differences, in our DFT code, 9 runs (155 atoms): 144 to 285 s each on one H100.", "single points in r²SCAN, HSE06, DD-PBE0, HISS, with the search for lower states, in our DFT code, 2 runs (155 atoms): 37 to 55 s each on one H100."]}